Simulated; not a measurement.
{"film": "amorphous In–Sn oxide (In:Sn = 1:1)", "defect": "one added H", "series": "Added H atoms in amorphous In–Sn oxide (In:Sn = 1:1), from site to site", "method": "Plane-wave PAW DFT in our DFT code, at the one k-point (¼, ¼, ¼) and at the film's own fixed lattice. r²SCAN found the structures, with the middle of a smooth cutoff at 330 eV in the searches and then at 540 eV. HSE06, DD-PBE0 and HISS are single points at those structures, at 510 eV. DD-PBE0 has 1/ε∞ = 0.252 of exact exchange, by the film's calculated ε∞, and HISS is a double range-separated hybrid. An even number of electrons was relaxed without spin, and then tested for a lower magnetic state in r²SCAN, but in the hybrids only at saddles with a narrow gap. \"HSE06, relaxed\" is no single point, but has each structure converged again in HSE06. At each charge DFT relaxed starting structures about the site, and for a full shell that stayed there a learned potential proposed more. The lowest form at the site was taken, which needn't be the lowest in the cell. Where hops were searched, it then settled, step by step, into any lower minimum that it reaches with its electrons kept, either over less than 0.2 eV or, if that minimum is no hop away, by a way no higher than its lowest hop. Values are for the settled form unless they say otherwise. H was searched throughout one sphere, of radius 3.5 Å about an O, so its forms lie at different places. At +1 it's a hydroxyl. At −1 it was searched as H⁻ on metal, and separately as a hydroxyl beside two electrons that metals trap within 4.2 Å of the H, and a level takes the lower of those in each method unless it says otherwise. That second search mostly began by drawing two metals together as the O between them made way, or by making room for a lone pair on any Sn, Sb or Ge. It had no learned potential, hops or settling, so how fast its form arises is unknown, and charge 0 wasn't started from it. A formation energy has the Fermi level at the conduction edge, counts O from ½O₂ and H from ½H₂ at rest, and has Kumagai and Oba's correction for a charge's images. A level (q/q′) is the Fermi level at which those charges tie. Levels are counted from the same method's conduction edge in the perfect cell, with its atoms at rest, so a negative one is in the gap and a positive one in the band. That edge is at Γ, from a 2×2×2 mesh. Electrons that spread over more than a quarter of the atoms are the band's, and give no value. Atoms' shares and charges, lengths and harmonic wavenumbers are r²SCAN's. A free energy adds the ideal gas and three modes for each atom that comes or goes, and no other change in the film's vibrations or edges. To see whether the glass itself had relaxed, each full shell's form was undone, with any missing O put back in the best of up to 25 holes. A form one hop away wasn't, and may include such a gain. It's the end of one of the lowest few hops, and others may end lower. A metal counts as bonded to O and to H within 2.65 and 2.45 Å for In and 2.6 and 2.35 Å for Sn. A bond to O is broken or made if it passes that by 0.15 Å on both sides. Coordinates are in Å from the O, the vacant site, the H or the middle of two H.", "film's_making": "The film is modelled by 6 cubic and periodic cells of 154 atoms, with no surface and no hydrogen of their own. They're fully oxidised (In at +3, Sn at +4), so no cation dopes them, and they have no carriers. A learned potential cooled each from a melt, at 30 K/ps from 1,900 to 700 K, at no pressure. Its cations began mixed at random, and cells so small can't show whether they would separate. 1 more of this film's cells was dropped for beginning to crystallise. r²SCAN relaxed the cells to zero pressure, though a cube keeps a shear stress, mostly of 1 to 2 GPa, and aged them: it put a vacancy (neutral, and +2) or a proton at each O, or a hydride beside each metal atom, relaxed, undid that and relaxed again, and kept forms that were over 0.04 eV lower with no O–O or metal–metal bond. A wider search can still find lower ones. A sputtered or ALD film isn't made so, and its structure may differ.", "known_errors": "A random sample of defects was repeated, across some tens of amorphous oxides of In or Sn with various other cations. At the same structures, 34 r²SCAN levels differed in VASP by 0.03 eV, and 70 formation energies by 0.05 (root mean squares; 2 and 4% of the gap). From each method's conduction edge, 136 levels lay on average 0.53 eV higher in r²SCAN than in the RPA with G₀W₀'s edge, and 0.38 higher in HSE06 (20 and 14% of G₀W₀'s gap). DD-PBE0's and HISS's differed from the RPA's by 2 and 4% of it (root mean squares), though their gaps are 19 and 23% wider. None of those was a one-electron level, or that of a hydroxyl's own search. At 16 sites in ten oxides with other cations than In, Ga and Zn, about 50% more starts were added to r²SCAN's search for a hydroxyl at −1. Fourteen kept their energy within 0.05 eV. One came out 0.09 eV higher, and one 0.74 lower, which lowers its level by about a third of r²SCAN's gap. The following tests are of the same methods in amorphous In–Ga–Zn oxides. At 34 sites r²SCAN's search was repeated with twice the effort and another seed. Of their 60 forms, 49 kept their energy within 0.05 eV. Seven came out lower, by up to 0.4 eV (about 30% of r²SCAN's gap), and four higher, by up to 0.75. Forms in five compositions were relaxed again in cells eight times as large, in r²SCAN at the lower cutoff and with no new search. Some bare vacancies then gave their electrons to the band, and fell by 0.4 to 1.5 eV (30% of r²SCAN's gap or more), so the small cell can hold forms that a film wouldn't. They were all three neutral ones whose filled level lay within 0.3 eV of the conduction edge, three of 13 from there to 0.7, and seven of nine at +1 within 0.6, but none of 13 deeper forms. With electrons kept at the defect, 39 levels moved by 0.05 eV (root mean square; 4% of that gap), and 81 formation energies by 0.06, but 20 others, in which more than five atoms move over 0.5 Å, by 0.18 (15%). Those tests were made before the hydroxyl was searched at −1. With about twice the starts its energy stayed within 0.05 eV at 17 of 24 sites, fell at six, by up to 0.3 eV (about 25% of r²SCAN's gap), and rose at one, by 0.4. A site then also starts from the whole cell's other minima, which lowered about one in eight, by a median of 0.3 eV and up to 1.2. Others may be missed by as much. In cells eight times as large, 20 forms with two electrons trapped beside one H were relaxed again too. Five of the nine whose filled level lay over r²SCAN's conduction edge or within 0.3 eV of it gave them to the band, but none of 11 deeper ones. With their electrons kept, their levels moved by 0.05 eV (root mean square; 3% of r²SCAN's gap). With the hydroxyl, 13 r²SCAN levels differed in VASP by 0.02 eV (2% of the gap), and 11 lay on average 0.57 eV over the RPA's, HSE06's 0.36 over, DD-PBE0's 0.04 under and HISS's 0.06 over (19, 12, 1 and 2% of G₀W₀'s gap). The correction for images puts its whole charge at the H, which by a model of two point charges lowers its level by about 0.02 eV.", "lab_check": "Nothing that this method gives for defects in this film has been checked against measurements. Against six measured amorphous oxides with Sn or Mg, HSE06's gaps were on average 31% too narrow, and HISS's and DD-PBE0's 12 and 15% off (root mean squares). What follows is of the same method in oxides of In, Ga and Zn alone. We found no measured thermodynamic level or formation energy of this defect in an amorphous film, so those and their trends with composition are unchecked. r²SCAN and HSE06 make H a shallow donor in crystalline ZnO, In₂O₃ and β-Ga₂O₃, as H or muonium is observed to be, while DD-PBE0 and HISS put its (+1/−1) level 0.3 eV under β-Ga₂O₃'s conduction edge. In dense amorphous InGaZnO₄ each method makes the lowest H⁺ stabler than the lowest H⁻ up to the conduction edge, in all eight cells, and in HSE06 no neutral atom was stable at any of 58 sites, as measured carriers and muons imply. A hydroxyl beside two trapped electrons, which was searched after that check, is stabler than the cell's lowest H⁺ at the edge in one of them in DD-PBE0 and HISS, and in none in r²SCAN or HSE06. With no bar set, H⁻'s filled level there (at the 50 or so sites where it stood out from the valence band) was on average 27% shallower in HSE06 than a measured state that grows with H but may be OH's, and 3 to 6% deeper in HISS and DD-PBE0. Five of hydrogen's harmonic wavenumbers in crystalline ZnO and In₂O₃ were 5.3% from measured ones in r²SCAN (root mean square, with the stretches' anharmonicity taken out), which just misses our bar of 5%. HSE06's gap of amorphous InGaZnO₄ is 21% under measured ones, and DD-PBE0's and HISS's are 8 to 9% over.", "cell": {"atoms": "In28 Sn28 O98", "side_Å": 12.61, "film's_density_g/cm³": 6.7}, "site": "cell 3, site 122, an O that was chosen at random, apart from its cell's others", "cell's_gap_eV": {"r²SCAN": 0.71, "HSE06": 1.7, "DD-PBE0": 2.42, "HISS": 2.7, "HSE06, relaxed": 1.74}, "calculated_static_permittivity_in_the_correction": 15.3, "charges": [{"charge": "+1", "starting_structures": "63, of which 13 went to another place or bonding", "hydrogen_is": "a hydroxyl", "hydrogen": [{"nearest_O_Å": 0.99, "next_O_Å": 1.64, "between_those_O_Å": 2.6, "nearest_O's_metals": "Sn at 2.06 Å (6 O), In at 2.22 Å (6 O)", "Bader_charge_e": 0.64}], "from_the_chosen_site_Å": 2.92, "film's_change": {"furthest_move": "In by 0.83 Å", "move_over_0.5_Å": "1 In", "bonds_broken": "1 In–O", "bonds_made": "1 In–O"}, "atoms_within_3.5_Å_xyz": "H 0.00 0.00 0.00; O -0.91 -0.21 0.33; O 1.44 -0.16 -0.77; Sn -1.26 -0.92 2.22; O -0.98 -1.35 -2.37; In -2.69 1.10 0.11; O 0.55 -1.86 2.19; Sn 0.94 -0.79 -2.68; In 1.25 -2.68 0.34; O -0.03 2.41 1.76; O -1.57 2.65 -0.84; Sn 0.18 3.28 -0.11; Sn 3.12 0.86 -0.68; In -2.26 -2.30 -0.87; O 2.16 2.55 0.11; O 0.53 1.14 -3.17", "H's_wavenumbers_cm⁻¹": [3179, 1049, 878], "formation_energy_eV": {"r²SCAN": -1.55, "HSE06": -1.46, "DD-PBE0": -1.15, "HISS": -1.16, "HSE06, relaxed": -1.42}, "of_which_the_images'_correction_in_r²SCAN_eV": 0.1, "to_add_for_a_free_energy_eV": {"for its H, against 0.05 bar of H₂": {"250 °C": 0.56}}}, {"charge": "0", "searched_without": "any start from the hydroxyl beside trapped electrons, which with one electron may be a form too, and the lowest", "starting_structures": "2, of which 1 trapped their charge elsewhere in the film and 1 gave electrons to the conduction band", "no_form": "r²SCAN found none here, and the hybrids weren't tried."}, {"charge": "−1", "searched_as": "H⁻ on metal", "starting_structures": "43, of which 18 gave electrons to the conduction band and 3 went to another place or bonding", "hydrogen_is": "H on metal", "hydrogen": [{"nearest_O_Å": 2.497, "its_metals": "In at 1.77 Å (5 O), In at 2.10 Å (6 O)", "Bader_charge_e": -0.39}], "from_the_chosen_site_Å": 2.77, "film's_change": {"furthest_move": "O by 0.77 Å", "move_over_0.5_Å": "1 O", "bonds_made": "1 Sn–O"}, "atoms_within_3.5_Å_xyz": "H 0.00 0.00 0.00; In 0.45 -1.72 0.06; In 0.56 1.53 -1.33; O 1.51 -0.43 -1.94; O -2.52 -0.55 0.17; O 1.09 2.30 0.62; O -1.49 1.37 -1.94; O 1.58 -1.54 1.94; O -0.95 -2.32 1.65; O -0.58 0.58 3.12; O -0.99 -2.85 -1.34; Sn -0.06 2.37 2.32; In -2.94 1.50 -0.34; O 3.25 0.57 0.61; O -1.64 2.73 1.12", "H's_wavenumbers_cm⁻¹": [1551, 895, 592], "highest_filled_Kohn–Sham_level_with_over_8%_on_H,_where_near_or_over_the_valence_edge_eV": {"r²SCAN": -1.13, "HSE06": -1.96, "DD-PBE0": -2.66, "HISS": -2.79, "HSE06, relaxed": -2.07}, "formation_energy_eV": {"r²SCAN": 1.49, "HSE06": 1.43, "DD-PBE0": 1.12, "HISS": 1.08, "HSE06, relaxed": 1.38}, "of_which_the_images'_correction_in_r²SCAN_eV": 0.08, "to_add_for_a_free_energy_eV": {"for its H, against 0.05 bar of H₂": {"100 °C": 0.3, "250 °C": 0.42}}}, {"charge": "−1", "searched_as": "a hydroxyl beside two trapped electrons", "starting_structures": "128, of which 14 went to another place or bonding, 84 gave electrons to the conduction band and 11 trapped their charge elsewhere in the film. The structure given was relaxed from a minimum of another search in this cell", "hydrogen_is": "a hydroxyl", "hydrogen": [{"nearest_O_Å": 0.969, "next_O_Å": 2.43, "between_those_O_Å": 3.33, "nearest_O's_metals": "In at 2.16 Å (6 O), In at 2.20 Å (6 O)", "Bader_charge_e": 0.57}], "trapped_electrons": {"of_the_highest_filled_level": "Sn with 3 O has 19% (and gains 0.85 e), Sn with 5 O has 7% (and gains 0.28 e)", "closest_of_those_metals": "Sn–Sn at 2.76 Å, against 3.39 in the perfect film"}, "from_the_chosen_site_Å": 1.03, "film's_change": {"furthest_move": "O by 2.07 Å", "move_over_0.5_Å": "4 O and 3 Sn", "bonds_broken": "1 In–O and 6 Sn–O", "bonds_made": "4 In–O and 3 Sn–O"}, "atoms_within_3.5_Å_xyz": "H 0.00 0.00 0.00; O 0.04 0.73 0.63; O -0.96 -2.00 -0.98; In 2.12 1.28 0.83; In -1.49 1.03 2.19; Sn -1.29 -2.37 0.98; In -2.56 -0.35 -1.26; O -1.01 -1.01 2.61; O 2.47 1.10 -1.26; O 1.53 -1.58 -2.13; O -1.74 1.41 -2.17; O 0.63 -2.89 1.06; O 2.84 -0.78 1.12; O -2.97 1.26 0.29; O -3.00 -1.42 0.60; Sn 0.03 3.19 -1.37", "H's_wavenumbers_cm⁻¹": [3675, 937, 458], "trapped_electrons'_Kohn–Sham_level_eV": {"r²SCAN": -0.27, "HSE06": -0.89, "DD-PBE0": -1.57, "HISS": -1.52, "HSE06, relaxed": -1.02}, "formation_energy_eV": {"r²SCAN": 1.0, "HSE06": 0.76, "DD-PBE0": 0.44, "HISS": 0.44, "HSE06, relaxed": 0.72}, "of_which_the_images'_correction_in_r²SCAN_eV": 0.05, "relaxed_at_+1,_in_r²SCAN_at_the_lower_cutoff": {"over_the_form_given_at_+1_eV": 1.01, "film's_furthest_atom_from_its_first_place_Å": 1.85}}], "level_(+1/−1)_from_the_conduction_edge_eV": {"r²SCAN": 1.27, "HSE06": 1.11, "DD-PBE0": 0.8, "HISS": 0.8, "HSE06, relaxed": 1.07}, "that_level_with_each_form_at_−1_eV": {"searched as H⁻ on metal": {"r²SCAN": 1.52, "HSE06": 1.45, "DD-PBE0": 1.13, "HISS": 1.12, "HSE06, relaxed": 1.4}, "searched as a hydroxyl beside two trapped electrons": {"r²SCAN": 1.27, "HSE06": 1.11, "DD-PBE0": 0.8, "HISS": 0.8, "HSE06, relaxed": 1.07}}, "stable_charge_at_the_conduction_edge,_before_any_hop": {"r²SCAN": "+1", "HSE06": "+1", "DD-PBE0": "+1", "HISS": "+1", "HSE06, relaxed": "+1"}, "those_methods_agree_on_it": true, "notes": ["In the second form at −1, in r²SCAN, the highest filled level lies over the conduction edge or within 0.3 eV of it, so in a larger cell the band may take its electrons.", "In the second form at −1, the film doesn't go back once the defect is undone, but in r²SCAN stays 1.08 eV over where it began."], "note_on_the_runs": "A run of rough relaxations has up to four, with the time of all and the steps of the longest.", "run_times": ["rough r²SCAN relaxations of a search, in our DFT code, 69 runs (154 to 155 atoms): 69 to 2,237 s each on 4 vCPUs (AMD EPYC, AMD EPYC 9755, Intel Xeon).", "relaxations with a learned potential, and not DFT, 2 runs (155 atoms): 7 s each on one shared H100.", "r²SCAN relaxation and single point, in our DFT code, 5 runs (154 to 155 atoms): 162 to 409 s each on 8 vCPUs (AMD EPYC, AMD EPYC 9755).", "single points in HSE06, DD-PBE0, HISS, with the search for lower states, in our DFT code, 2 runs (155 atoms): 680 to 1,062 s each on 16 vCPUs (AMD EPYC).", "HSE06 relaxation and single point, in our DFT code, 2 runs (155 atoms): 398 to 1,090 s each on 16 vCPUs (AMD EPYC, Intel Xeon).", "r²SCAN force constants by finite differences, in our DFT code, 3 runs (155 atoms): 169 to 478 s each on 8 vCPUs (AMD EPYC, AMD EPYC 9755).", "the molecule H₂ in each method, in our DFT code (2 atoms): 55 s on one H200.", "single points in HSE06, DD-PBE0, HISS, with the search for lower states, in our DFT code, 2 runs (154 to 155 atoms): 37 to 45 s each on one H100.", "HSE06 relaxation and single point, in our DFT code, 2 runs (154 to 155 atoms): 21 to 26 s each on one H100.", "single points in r²SCAN, HSE06, DD-PBE0, HISS, with the search for lower states, in our DFT code (154 atoms): 137 s on one H100.", "single points in HSE06, with the search for lower states, in our DFT code (154 atoms): 36 s on one H100."]}